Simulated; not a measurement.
{"formula": "Pd6AuAs", "space_group": "C2/m", "property": "electric field gradients and quadrupole couplings", "method": {"name": "r²SCAN", "program": "dft", "known_error": "These runs use's own PAW data, which differ from the ground state's."}, "notes": ["The gradients are for atoms at rest. Vzz is the tensor's principal value of largest size. A coupling is the size of eQVzz/h, for the isotope's tabulated quadrupole moment Q (Stone, IAEA, INDC(NDS)-0833, 2021). A site's number counts its element's sites in the structure's order.", "Spin–orbit coupling is left out, which can move the gradients at and beside Au. In our tests it moved some heavy elements' by next to nothing, and Bi's in Bi₂Se₃ by over half."], "caution": "Some of these results are doubtful; see the notes after them.", "structure": {"cell": {"a": 9.042, "b": 4.267, "c": 6.902, "beta": 112.21}, "sites": [["Pd", "4i", 0.219, 0, 0.3802], ["Pd", "4i", 0.2472, 0, 0.8572], ["Pd", "4i", 0.4828, 0, 0.2745], ["Au", "2a", 0, 0, 0], ["As", "2c", 0, 0, 0.5]], "relaxed_in": "r²SCAN", "starting_structure": "a calculated one from the Alexandria database"}, "values": {"sites": {"Pd1": {"Vzz_1e21_V_per_m2": null}, "Pd2": {"Vzz_1e21_V_per_m2": null}, "Pd3": {"Vzz_1e21_V_per_m2": null}, "Au": {"Vzz_1e21_V_per_m2": -6.13, "asymmetry": 0.04, "Vzz_axis": "at 19° to its shortest bond (to Pd)", "isotope": "197Au", "quadrupole_coupling_size_MHz": 81.1, "highest_NQR_line_MHz": 40.6}, "As": {"Vzz_1e21_V_per_m2": -7.38, "asymmetry": 0.0, "isotope": "75As", "quadrupole_coupling_size_MHz": 55.5, "highest_NQR_line_MHz": 27.7}}}, "ground_state": {"method": "r²SCAN", "program": "dft", "energy_above_hull_meV_per_atom": 50, "magnetic_order": "none"}, "notes_on_the_results": {"notes": ["In 10²¹ V/m², Vzz comes out as +6.06 (asymmetry 0.06) at Pd1, +4.52 (asymmetry 0.00) at Pd2 and −4.68 (asymmetry 0.25) at Pd3. That isn't given as a value, since it's what is left of large parts that cancel, on which our codes have disagreed.", "By Löwdin's projections in the DFT code, Au's d orbitals hold 9.71 electrons, and dxy + dx²−y² − (dxz + dyz)/2 − dz² is +0.02, with z along the axis of Vzz. These counts move charge from anions to cations, so they compare only between sites with like neighbours, and to about 0.03 electron. A positive imbalance makes Vzz more positive, but uneven p orbitals, which aren't counted, often outweigh it.", "The gradient at Au is less sure than the known error says. Those of linear gold(I) were 11 to 38% too small, and those of square-planar gold(III) up to 1.9 mm/s off, most of all where the measured one is near zero.", "At As, a coarser mesh of k-points may change the gradient by up to a quarter, or by 0.04 × 10²¹ V/m² where it is small."]}, "run_times": {"this_property": ["r²SCAN single point with electric field gradients (8 atoms, 3,200 k-points): 57 s on 16 vCPUs (Intel Xeon).", "r²SCAN single point with electric field gradients on a coarser k-mesh as a check (8 atoms, 1,536 k-points): 2.7 min on 4 vCPUs (Intel Xeon).", "r²SCAN single point (8 atoms, 720 k-points): 17 s on 16 vCPUs (AMD EPYC).", "Together these used 31 vCPU-minutes."]}}